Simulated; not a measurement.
{"step": "NiCp(NO)* → Ni(cyclo[CCHCHCHCH])(NO)* + H*", "covered_by": "(Cp)*, 5 in the cell, or 3.0 a nm²", "abbreviations": {"Cp": "cyclopentadienyl, C5H5"}, "face": "NiAl(110)", "about": "Part of a network of reactions for the thermal atomic layer deposition of NiAl on itself. The slab was cut from the crystal at rev-vdW-DF2's lattice (a = 2.881 Å), and is 6.2 Å thick, with its lowest 50% of atoms held and Al and Ni outermost. In rev-vdW-DF2 it had the lowest surface energy of 8 endings of 5 low-index faces that aren't polar, each in its smallest cell, at chemical potentials midway between those of the film's equilibria with its two neighbouring solids. In rev-vdW-DF2's tests of this slab with Cl, CO and an adatom, a finer k-mesh than the energies' moved an energy of adsorption by up to 0.02 eV (1.2%), a wider cell (where the site was the same) by 0.01 eV (1.1%), and more held layers by 0.04 eV (2.9%), where the percentages are of those energies' mean size.", "method": "Plane-wave PAW DFT in our DFT code. rev-vdW-DF2 made the structures and vibrations, from starts that learned potentials proposed, and r²SCAN+rVV10, optB88-vdW and RPBE are single points on those structures. optB88-vdW is close kin to rev-vdW-DF2, so their agreement shows little. RPBE has no dispersion, so it binds large fragments too weakly, to the slab and to each other. A star marks what is adsorbed. Energies are electronic, with no zero-point energy unless they say so. PET-MAD ran with D3 dispersion. The slab is Al56Ni56, with its lowest 56 atoms held, in a cell of 1.64 nm² by 25 Å, with a dipole correction. Its k-mesh is 2×2 shifted for structures and 3×3 for energies, which are extrapolated from a Gaussian smearing of 0.2 eV. Each energy had a search for lower electronic states. rev-vdW-DF2's also tested for a magnet, and the other methods have spin only where it found one. In a bond or a structure the slab's atoms are marked (s) and the layer's (l), and z is from the slab's highest atom under the layer alone. Atoms count as bonded within 1.22 times the sum of their covalent radii plus 0.1 Å, and hollows of different stacking aren't told apart. Wavenumbers are with the slab held still, so by the reduced mass the stretch of a bond to one of its atoms is too low, by up to about half where that atom is much the lighter. The layer is held still too, so the stretch of a heavy atom's bond to one of its light atoms can be several times too low. The layer's copies are spectators, and whatever the equation names is added to them. Every structure has that same count, which stay whole on the slab but are arranged anew, and its energy is taken against the layer alone, as its own search arranged it, which needn't be the lowest way. What is added can squeeze the spectators into the rest of a small cell, which can cost more than on a wide face at this coverage. Only a metal atom that is added, bare or in a complex, may bond to spectators, and not if one of its ligands is their like. Any other bond to one counts as another species, and so as another step. Whether such a layer would form, or last at a process's temperature, isn't tested here. Each reactant and product is at its lowest found, in a cell of its own with the whole layer. But NiCp(NO)* was sought by landing the free molecule, so a lower form may lie behind a barrier. A path may pass through such a form, and the values still count from the given one.", "the_layer_alone_in_rev-vdW-DF2": {"copies_by_their_bonds": {"C to 1 Al; C to 1 Al and 1 Ni (×2); C to 1 Ni (×2)": 1, "C to 1 Al; C to 1 Al and 1 Ni; C to 1 Ni (×3)": 1, "C to 1 Ni": 1, "C to 1 Al (×2); C to 1 Ni": 1, "C to 1 Al; C to 1 Ni": 1}}, "search": "The learned potential PET-MAD began 18 scans and 40 guesses with the bonds half made, tried tops in 64 further arrangements of the spectators, and refined the lowest. DFT tried 2 of its lowest paths, and a lower one may exist. Moves between sites, of the spectators too, are taken to be faster than the step.", "known_errors": ["Against 15 barriers of small molecules on Ru, Rh, Ir and NiAl, derived from measurements (three are those of functionals that match molecular beams, one of them RPBE), the mean absolute error was 0.41 eV (46% of the mean size) in rev-vdW-DF2, 0.50 (55%) in r²SCAN+rVV10, 0.35 (39%) in optB88-vdW and 0.16 (18%) in RPBE. On average rev-vdW-DF2 put the 7 from the gas 0.56 eV (77%) too low, the 5 splittings on the surface 0.29 eV (31%) too low and the 3 recombinations 0.28 eV (22%) too high. In rev-vdW-DF2, 29 differences between them of over 0.2 eV (0.87 on average) were 58% off, and 86% had the right sign. So rev-vdW-DF2 missed our pass mark (0.2 eV and 25%, with differences under 50% off and 85% right in sign). RPBE met it. Trends between faces are barely tested. No measured case had a halogen, a precursor or a large ligand, or was on Mo or a silicide.", "In all 26 whole reactions that were checked against tabulated enthalpies (of metal halides, carbonyls and RuO₄), all four methods put the way from the gaseous precursor to the film too far uphill, by a mean 1.6 to 1.9 eV a molecule (47% to 57% of the mean size). Their spread doesn't show this error, and how it's shared among the steps is unknown.", "That check is of clean faces. Among spectators only two values were checked, water's binding among O on Ru and CO's barrier to burning among O on Rh (with 0.44 of a layer, against the measured 0.5), and the mean absolute error was 0.18 eV (20% of the mean size) in rev-vdW-DF2, 0.33 (37%) in r²SCAN+rVV10, 0.18 (21%) in optB88-vdW and 0.27 (30%) in RPBE. These are too few for a pass.", "A lower arrangement may exist. A fragment that is no step's reactant has seldom had such a start.", "Of 161 random states and tops on covered faces, a search twice as long from another seed found one lower by over 0.1 eV for 29 (18%), by 1.12 eV at most, and only a higher one for 25. It found one for 1 of the 2 that had none.", "In 14 random cases with no spin in the narrower cells, VASP's r²SCAN+rVV10 gave the saddles' heights over their two ends within 0.008 eV of this program's on average (1.0% of their mean size), and 0.04 eV at worst."], "outcome": "The top is a saddle that was converged on DFT's forces, with a negative curvature along its mode. DFT relaxations from its two sides gave the structures before and after it. Those could stop at 0.05 eV/Å, so either may be a shelf and no true minimum.", "top_above_the_reactants_eV": {"covered": {"rev-vdW-DF2": 1.83, "r²SCAN+rVV10": 1.9, "optB88-vdW": 1.91, "RPBE": 2.04, "range": "0.21 eV, 11% of their mean size (0.08 eV without RPBE)"}, "clean": {"rev-vdW-DF2": 1.54, "r²SCAN+rVV10": 1.52, "optB88-vdW": 1.66, "RPBE": 1.88}}, "top_above_the_free_molecule_eV": {"covered": {"rev-vdW-DF2": 0.25, "r²SCAN+rVV10": -0.05, "optB88-vdW": -0.02, "RPBE": 2.51, "range": "2.56 eV, 362% of their mean size (0.30 eV without RPBE)", "signs": "differ"}, "clean": {"rev-vdW-DF2": -0.57, "r²SCAN+rVV10": -0.98, "optB88-vdW": -0.57, "RPBE": 1.3}}, "rise_of_the_top_from_the_clean_face_eV": {"rev-vdW-DF2": 0.82, "r²SCAN+rVV10": 0.93, "optB88-vdW": 0.55, "RPBE": 1.2, "range": "0.65 eV, 74% of their mean size (0.38 eV without RPBE)", "signs": "agree"}, "rates": {"about": "By transition-state theory, at kT/h over the highest in free energy of the top and the two sides, with no tunnelling, diffusion or count of equivalent paths. Where two fragments meet, a constant is per site, and is to be multiplied by both coverages. The adsorbate's atoms vibrate harmonically on a rigid slab, with imaginary modes and those under 50 cm⁻¹ raised to that, which understates the entropy of what is loosely bound. They leave out the layer's own vibrations and the entropy of its arrangements. The products apart have no energy here, so no rise to them is counted.", "°C": [200, 300, 400], "forward": {"rev-vdW-DF2_zero_point_change_to_the_top_eV": -0.22, "rev-vdW-DF2_prefactor_over_the_top_at_300_°C_per_s": "4.6e+12", "log10_rate_constant_per_s": {"rev-vdW-DF2": [-4.6, -1.5, 0.7], "r²SCAN+rVV10": [-5.3, -2.1, 0.1], "optB88-vdW": [-5.5, -2.2, 0.1], "RPBE": [-6.8, -3.4, -0.9], "range": [2.2, 1.9, 1.6], "range_without_RPBE": [0.9, 0.7, 0.6]}}, "from_the_gas": {"about": "Of an ideal gas that is trapped at every collision, and then either leaves or takes this step, on 15 sites a nm². It assumes a free way to where the path begins, which may be a ready hole in the layer, so the real chance may be orders of magnitude lower.", "collisions_per_site_and_s_at_10_Pa": [6500.0, 5900.0, 5500.0], "log10_chance_per_collision_if_the_way_in_is_free": {"rev-vdW-DF2": [-6.2, -5.9, -5.7], "r²SCAN+rVV10": [-3.0, -3.3, -3.5], "optB88-vdW": [-3.3, -3.6, -3.7], "RPBE": [-30.2, -25.7, -22.6], "range": [27.2, 22.4, 19.1], "range_without_RPBE": [3.2, 2.6, 2.2]}}}, "in_rev-vdW-DF2": {"apart": {"NiCp(NO)*": "Ni to 1 Al and 2 Ni; N to 2 Al and 1 Ni; O to 1 Al"}, "along_the_path": {"before": {"eV_against_the_top_on_the_structures_mesh": -1.82, "parting_C6–H7_Å": 1.09, "bonded": "Ni to 1 Al and 2 Ni; N to 2 Al and 1 Ni; O to 1 Al"}, "top": {"eV_against_the_top_on_the_structures_mesh": 0.0, "parting_C6–H7_Å": 1.72, "bonded": "Ni to 1 Al and 2 Ni; C to 1 Al; H to 1 Al and 1 Ni; N to 2 Al and 1 Ni; O to 1 Al"}, "after": {"eV_against_the_top_on_the_structures_mesh": -0.68, "parting_C6–H7_Å": 3.46, "bonded": "Ni to 1 Al and 2 Ni; C to 1 Al; H to 1 Al and 2 Ni; N to 2 Al and 1 Ni; O to 1 Al"}}, "at_the_top": {"bonds_to_the_slab_Å": {"Ni1–Ni(s)": [2.47, 2.65], "Ni1–Al(s)": [2.54], "C6–Al(s)": [2.22], "H7–Ni(s)": [1.67], "H7–Al(s)": [1.96], "N12–Al(s)": [1.89, 2.41], "N12–Ni(s)": [1.92], "O13–Al(s)": [1.85]}, "own_bonds_Å": {"Ni1–C2": 2.28, "Ni1–C4": 2.27, "C2–C4": 1.4, "Ni1–C6": 2.06, "C4–C6": 1.45, "Ni1–C8": 2.06, "C6–C8": 1.45, "Ni1–C10": 2.17, "C2–C10": 1.43, "C8–C10": 1.42, "Ni1–N12": 1.85, "N12–O13": 1.45}, "bader_charge_e": -2.32, "bader_charges_e": {"Ni1": 0.35, "C2": -0.09, "C4": -0.09, "C6": -0.53, "C8": -0.14, "C10": -0.11, "N12": -0.9, "O13": -0.9}, "work_function_eV": {"the_layer_alone": 3.87, "with_it": 3.94}, "wavenumbers_cm-1": "871i 96 109 130 160 165 178 190 218 257 334 399 424 480 546 591 612 670 749 767 778 801 810 840 876 959 1014 1033 1047 1111 1143 1265 1313 1385 1397 3102 3116 3143 3212", "to_the_nearest_spectators_Å": ["H5–H(l) 1.81", "H5–H(l) 2.31", "Ni1–H(l) 2.73"], "structure_Å": "Ni1 0.00 0.00 1.74; C2 -0.44 0.39 3.95; H3 -0.70 -0.34 4.72; C4 -1.34 1.13 3.18; H5 -2.41 1.05 3.28; C6 -0.61 1.91 2.19; H7 -0.74 3.22 1.09; C8 0.79 1.73 2.54; H9 1.62 2.26 2.10; C10 0.89 0.76 3.57; H11 1.81 0.42 4.05; N12 0.06 -1.71 1.04; O13 -0.61 -2.89 1.55; Al(s) -1.00 1.59 0.03; Ni(s) 1.34 0.68 -0.44; Ni(s) -0.96 -0.87 -0.36; Ni(s) -0.93 3.98 -0.39; Al(s) 1.43 -1.89 -0.25; Al(s) -1.02 -3.51 -0.14; H(l) -3.44 1.16 1.80; H(l) -4.11 2.60 3.04; H(l) 2.71 0.01 2.09"}}, "notes": ["Some of the clean face's values are from a cell of another width.", "In RPBE the reactant lies above the free molecule at this structure, so barriers and rates from that state mean little there."], "doubts": ["The barrier to getting through the layer from the gas has no estimate here, and may be what limits this step."], "run_times": ["a search for a fragment's layers with the learned potential PET-MAD (212 atoms): 7,617 s on 16 vCPUs (AMD EPYC).", "anneals by molecular dynamics, and relaxations with a learned potential, and not DFT (162 atoms): 103 s on one shared H100.", "relaxations with a learned potential, and not DFT (162 atoms): 2 s on one shared H100.", "rev-vdW-DF2 relaxation of a slab in our DFT code, 4 runs (162 atoms): 268 to 439 s each on 16 vCPUs (AMD EPYC).", "rev-vdW-DF2 single point on a slab in our DFT code, with a search for lower electronic states, 3 runs (162 to 175 atoms): 40 to 1,534 s each on 16 vCPUs (AMD EPYC, Intel Xeon).", "a search for a fragment's poses with the learned potential PET-MAD (125 atoms): 1,321 s on 16 vCPUs (AMD EPYC).", "a search for a step's saddles with the learned potential PET-MAD, 2 runs (125 to 175 atoms): 990 to 2,724 s each on 16 vCPUs (AMD EPYC, Intel Xeon).", "a search for a fragment's poses among spectators with the learned potential PET-MAD (175 atoms): 3,491 s on 16 vCPUs (Intel Xeon).", "rev-vdW-DF2 search for a saddle and its ends in our DFT code, with the learned potential PET-MAD choosing the steps (175 atoms): 1,703 s on 16 vCPUs (AMD EPYC).", "r²SCAN+rVV10 single point on a slab in our DFT code, with a search for lower electronic states, 2 runs (162 to 175 atoms): 246 to 630 s each on 16 vCPUs (AMD EPYC, Intel Xeon).", "optB88-vdW single point on a slab in our DFT code, with a search for lower electronic states, 2 runs (162 to 175 atoms): 82 to 206 s each on 16 vCPUs (AMD EPYC, Intel Xeon).", "RPBE single point on a slab in our DFT code, with a search for lower electronic states, 2 runs (162 to 175 atoms): 63 to 193 s each on 16 vCPUs (AMD EPYC, Intel Xeon).", "rev-vdW-DF2 force constants of an adsorbate by finite differences in our DFT code, 3 runs (175 atoms): 736 to 878 s each on 16 vCPUs (AMD EPYC)."]}